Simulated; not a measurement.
{"defect": "a vacancy of O", "passivant": "2 F", "place": "0.2 Å into the amorphous HfO₂ from interface 2, the first interface of SiO₂ with HfO₂", "stack": "La-doped HfO₂/SiO₂ on Si(001)", "series": ["the passivants of one O vacancy (at O176, a vacancy of O) in a stack of La-doped HfO₂/SiO₂ on Si(001), by the passivant"], "model": "The clean cell has 287 atoms and is 10.9 × 10.9 Å in the plane. It repeats 16 Å of Si, 6 Å of amorphous SiO₂, 11 Å of amorphous HfO₂ and 6 Å of amorphous SiO₂, with no vacuum. The cell is a periodic stack of 16 Å of Si(001), at its own r²SCAN lattice in the plane, and 11 Å of amorphous HfO₂, of about 9.0 g/cm³, with 6 Å of amorphous SiO₂ between them on each side. Two La atoms (1.7×10¹⁴ cm⁻²) lie at each interface of the SiO₂ with the HfO₂, as a dipole layer. The channel's two faces have 24 Si–O and 4 Si–H bonds, and 2 Si–Si between their own atoms. The film has just enough oxygen to close every shell. The learned potentials NEP89 and PET-MAD melted the film and cooled it over about 160 ps, with restraints that kept the faces' chosen bonds, the layers and a small dipole, and kept it from crystallising. It was chosen from several such quenches for a clean gap and a weak field in the channel, in r²SCAN. r²SCAN made and undid 24 defects in it, to let it settle, and relaxed its atoms and its period. A real interface has many local structures, and this is only one model.", "method": "Plane-wave PAW DFT in our DFT code, with waves that fade out about a cutoff of 510 eV and end at 561, the one k-point (¼, ¼, ¼) and 0.01 eV of Gaussian smearing. The meta-GGA r²SCAN and the screened hybrid HSE06 each relaxed all the atoms, at a fixed lattice. The learned potential PET-MAD, which knows no charge, relaxed 42 starts of the bare defect and 56 with the passivant, and proposed their forms. Rough neutral single points, and then the relaxed states' orbitals, suggested which charges could be stable with the Fermi level between about -1.6 and 2.7 eV on HSE06's scale below. No charge past ±4 was tried, nor past ±2 in a cell that differs from the clean one only by an O atom or an added H. r²SCAN relaxed the likeliest forms, and any that were built by rule, with the charge +2, +1 or 0 when bare and 0 with the passivant. In each charge that the bare defect or the passivated one held, it also relaxed any new form among the lowest two that another learned potential found from those forms and 32 or more distortions. For the bare and the passivated defect that search had two rounds, whose starts and forms are counted together, repeats included. The second had more and other distortions, and handed up to twice as many forms to r²SCAN. HSE06 relaxed the lowest of them, and further starts. Each charge's lowest state was then solved again with a free spin and a search for lower electronic states. A charge counts only if it stays at the defect, and its periodic images are removed by this study's own solution of Komsa and Pasquarello's model for layered dielectrics. The single points are only of the charges that HSE06 holds. So small a cell can't show a shallow level. A layer's band edges are calculated apart, in the same functional on a k-mesh, and lined up by the potential at its inner atoms. They are the bulk material's, and lack a thin layer's confinement, though a monolayer's are those of the lone sheet. A crystal's have r²SCAN's shift from spin–orbit coupling, which nothing else has, and a glass's lie in the tails of its bands. No energy has vibrations or temperature.", "known_errors": "Against 10 measured activation energies of H₂'s reaction with dangling bonds and of the H's loss, with zero-point terms, HSE06 was 0.35 eV off on average (16% of their size). That missed our marks, but beat predicting no change between like cases. The others' mean misses were: HISS 0.36 eV (17%), r²SCAN 0.39 eV (18%). At the Si and Ge of a channel, its barriers counted from H₂ in the gas were on average 0.33 eV too low (21%), and its energies to free an H atom 0.48 eV too high (18%). Some of the measured barriers count from H₂ dissolved in the oxide, which could move that first error by 0.1 eV (6%) either way. Those are all in Si, SiGe, SiC or SiO₂, and no other material's, passivant's or step's energy was checked. r²SCAN's anharmonic X–H stretches were on average 2.6% from 12 measured ones, some of them on free surfaces. That failed our check, as it did no better between like cases than predicting no change. Against 10 measured levels of dangling bonds at Si and SiC under SiO₂, HSE06 was 0.58 eV off on average (28% of the gap). That failed our check, as it did no better between like cases than predicting no change. On Si its +1/0 levels were on average 0.31 eV too low (28%), and its 0/−1 levels 0.13 eV too high (12%). On SiC those of a C adatom over a second-layer C, which may not be the measured centre, were 2.01 eV too high (62%). Against 46 measured levels of main-group defects in bulk crystals, placed in the middle of such stacks' channels, HSE06 gave a value for 43, and was 0.13 eV off on average (7% of the gap). That missed our marks, but beat predicting no change between like cases. Against 24 measured levels of transition metals placed likewise, HSE06 was 0.18 eV off on average (13% of the gap). That passed our check. Against 9 measured levels in insulators, which are less surely assigned, HSE06 gave a value for 7, and was 0.54 eV off on average (8% of the insulator's calculated gap), mostly too low. That missed our marks, but beat predicting no change between like cases. Against 36 measured valence offsets at insulators, HSE06 was 0.73 eV off on average (36% of their size), mostly too low. That missed our marks, but beat predicting no change between like cases. HSE06's isotropic hyperfine couplings were a median of 22% from 9 measured ones. That missed our marks, but beat predicting no change between like cases. A 4×4 k-mesh moved r²SCAN's formation energies of seven defects by up to 0.03 eV (about 1%) in a stack on Si that is 12 Å wide, and a Si vacancy's by 0.18 eV (about 5%) in one of 11 Å. The search for forms had one round unless the method says two, and it can miss a lower one, above all in a glass. After one round, a harder search put some charge over 0.1 eV lower in r²SCAN in 18 of 70 random defects, by 0.55 eV on average (19% of those formation energies) and up to 1.3. After two, a third round did so in 8 of 50 others, by 0.47 eV on average (23% of those formation energies) and up to 1.0. A state with fewer than two unpaired electrons had our DFT code's light search for lower electronic states, and its standard one lowered none of 180 such states. In 139 defects, VASP's r²SCAN levels on the same structures differed by 0.02 eV on average (0.8% of the first layer's HSE06 gap). In 73 cases drawn at random, a wider search from another seed found a passivated form over 0.1 eV lower in r²SCAN for 21, by up to 3.44 eV (74% of its binding energy). In 69 cases, VASP's r²SCAN binding energy on the same structures differed by 0.03 eV on average (0.5%).", "notes": ["The lone interstitial: In HSE06's charge −1 it brings the new bonds O226–Hf265, Hf248–F288 and Hf268–F288.", "Bare: In HSE06's charge +2 the stack has rebonded well beyond the defect, and an atom over 5 Å away has moved by over 1 Å. Its energy and levels include that rearrangement.", "Bare: No vacancy was annealed. An ionic glass can close up around an ionised one, so charge +2 may reach lower forms, which would raise its levels. In two bulk cells of amorphous IGZO, anneals gained 0.5 to 0.9 eV, though much of that may have been the glass's own ageing.", "Bare: The defect may have further levels in its own layer's wider gap, since a charge whose orbital lies in the bands of Si can't be kept on it here.", "Bare: At a level outside the gap of Si, one of the two charges would in time give its carrier to those bands. It stays at the defect here, since this thin cell's gap is wider or its own atoms hold it.", "With the passivant: No other charge was run, as no form had an orbital at the defect that could take one in that range. This cell can't show a shallow level.", "With the passivant: The defect may have further levels in its own layer's wider gap, since a charge whose orbital lies in the bands of Si can't be kept on it here."], "conventions": "Edges, levels and orbitals count from each functional's own valence edge of Si, where that layer comes nearest to the bare defect, though a lone interstitial inside that layer counts from the edge at its own place. A built-in field makes that edge vary with depth, which moves any energy that changes the charge. A binding energy is what it takes to remove the passivant, and a reaction energy is negative where passivation gives energy off. An energy at an edge or at mid-gap has the Fermi level there in Si, and each defect in its lowest held charge. Atoms keep their numbers in the clean stack, added ones follow those, and z runs across the layers. Each near atom is at its periodic image nearest the defect, so a bond may cross the cell's edge. An IAO charge is an atom's charge in our DFT code's intrinsic atomic orbitals.", "band_edges_eV": {"HSE06": {"Si": {"valence": 0.0, "conduction": 1.13}, "amorphous SiO₂": {"valence": -3.7, "conduction": 3.77}, "amorphous HfO₂": {"valence": -2.35, "conduction": 3.21}}, "HISS": {"Si": {"valence": 0.0}, "amorphous SiO₂": {"valence": -4.21, "conduction": 4.33}, "amorphous HfO₂": {"valence": -2.71, "conduction": 3.64}}, "TASK": {"Si": {"valence": 0.0, "conduction": 1.0}, "amorphous SiO₂": {"valence": -3.45, "conduction": 5.04}, "amorphous HfO₂": {"valence": -2.09, "conduction": 3.23}}, "r²SCAN": {"Si": {"valence": 0.0, "conduction": 0.76}, "amorphous SiO₂": {"valence": -3.1, "conduction": 3.26}, "amorphous HfO₂": {"valence": -1.85, "conduction": 2.6}}, "G₀W₀ from HSE06, in the bulk crystal, on HSE06's scale, with no like correction to the defect's levels": {"known_error": "G₀W₀'s edges aren't shown to be better than the hybrids'.", "Si": {"valence": -0.55, "conduction": 0.86}}}, "binding_energy_eV": {"against 2 free F atoms": {"with both in charge 0": {"HSE06": 11.61, "HISS": 12.0, "r²SCAN": 12.12}, "at the valence edge": {"HSE06": 8.54, "HISS": 8.3, "r²SCAN": 9.75}, "at mid-gap": {"HSE06": 9.67, "HISS": 9.7, "r²SCAN": 10.51}, "at the conduction edge": {"HSE06": 10.79, "HISS": 11.11, "r²SCAN": 11.27}}}, "reaction_energy_at_mid-gap_eV": {"exchanging atoms with F₂ molecules": {"HSE06": -8.11, "HISS": -8.41, "r²SCAN": -8.8}}, "effect on the gap of Si": {"bare, it has the charge +2 across the gap, as a fixed charge or an ionised donor; with the passivant, it is neutral across the gap": ["HSE06", "HISS", "r²SCAN"]}, "lowest_held_charges_as_the_Fermi_level_rises_through_that_gap": {"bare": {"HSE06": ["+2"], "HISS": ["+2"], "TASK": ["+2"], "r²SCAN": ["+2"]}, "passivated": {"HSE06": ["0"], "HISS": ["0"], "r²SCAN": ["0"]}}, "charge_transition_levels_eV": {"bare": {"+1/0, which are never the lowest together in HSE06": {"HSE06": 0.71, "HISS": 1.11, "TASK": 0.46, "r²SCAN": 0.45}}, "passivated": "No deep level was found."}, "agreement_of_the_functionals": {"spread_of_the_binding_energy_at_mid-gap": "0.84 eV, or 9% of HSE06's binding energy", "all_give_the_reaction_with_the_elements_one_sign": true, "all_give_one_effect_on_the_gap": true}, "bare_at_mid-gap_in_HSE06": [{"charge": "+2", "net_spin_moment_mu_B": 0, "atoms": [{"atom": "Si206", "bonds_angstrom": {"O232": 1.607, "O174": 1.622, "O147": 1.625, "O190": 1.702}, "bond_angles_degrees": [101.1, 102.3, 102.7, 114.1, 114.8, 121.5], "iao_charge": 1.72, "iao_charge_in_the_clean_stack": 1.73}, {"atom": "La245", "bonds_angstrom": {"O128": 2.356, "O237": 2.437, "O267": 2.457, "O166": 2.476, "O207": 2.576, "O200": 2.639, "O186": 2.792}, "iao_charge": 1.34, "iao_charge_in_the_clean_stack": 1.3}, {"atom": "La216", "bonds_angstrom": {"O211": 2.243, "O284": 2.262, "O237": 2.541, "O193": 2.63, "O190": 2.647, "O267": 2.664, "O244": 2.912}, "iao_charge": 1.29, "iao_charge_in_the_clean_stack": 1.23}, {"atom": "Hf127", "bonds_angstrom": {"O284": 2.021, "O270": 2.062, "O179": 2.07, "O283": 2.08, "O219": 2.1, "O126": 2.118}, "iao_charge": 1.57, "iao_charge_in_the_clean_stack": 1.58}, {"atom": "O174", "bonds_angstrom": {"Si206": 1.622, "Hf287": 2.048}, "bond_angles_degrees": [165.5], "iao_charge": -0.89, "iao_charge_in_the_clean_stack": -0.73}, {"atom": "Hf137", "bonds_angstrom": {"O267": 2.054, "O123": 2.059, "O211": 2.07, "O253": 2.07, "O276": 2.072, "O225": 2.097}, "iao_charge": 1.51, "iao_charge_in_the_clean_stack": 1.51}, {"atom": "O237", "bonds_angstrom": {"Si215": 1.623, "La245": 2.437, "La216": 2.541}, "bond_angles_degrees": [105.2, 117.5, 136.0], "iao_charge": -0.86, "iao_charge_in_the_clean_stack": -0.89}, {"atom": "O150", "bonds_angstrom": {"Si129": 1.662, "Hf252": 2.102, "Hf273": 2.514}, "bond_angles_degrees": [90.9, 119.1, 139.9], "iao_charge": -0.86, "iao_charge_in_the_clean_stack": -0.85}], "distances_across_the_defect_angstrom": {"Si206–La216": 3.58, "La245–La216": 3.96, "Si206–La245": 4.87}, "new_bonds_angstrom": {"O126–Hf127": 2.12, "O150–Hf273": 2.51, "O174–Si206": 1.62, "Hf197–O222": 2.35, "O198–Hf251": 2.28, "O226–Hf265": 2.14}, "broken_bonds_angstrom": {"Hf127–O174": 3.86, "Hf137–O237": 3.43, "O150–Hf255": 2.89, "Hf197–O226": 3.08, "O198–Hf242": 3.24, "La216–O270": 3.41, "O226–Hf243": 2.92, "O278–Hf279": 3.35}, "largest_move_of_a_host_atom_angstrom": {"within 5 Å": 1.34, "beyond": 1.01}, "localised_orbitals": [{"eV": 2.83, "spin": "both", "filling": 0.0, "share_on_the_near_atoms": 0.5, "largest_shares": {"La245": 0.26, "La216": 0.09, "Hf268": 0.05, "O147": 0.05}}], "included_correction_for_periodic_images_eV": -0.58}], "passivated_in_HSE06": [{"charge": "0", "net_spin_moment_mu_B": 0, "atoms": [{"atom": "F288", "bonds_angstrom": {"Si206": 1.667, "La245": 2.642, "La216": 2.664}, "bond_angles_degrees": [100.7, 105.9, 135.5], "iao_charge": -0.48}, {"atom": "F289", "bonds_angstrom": {"Hf268": 2.115, "La245": 2.325}, "bond_angles_degrees": [105.2], "iao_charge": -0.49}, {"atom": "Si206", "bonds_angstrom": {"O232": 1.565, "O147": 1.571, "O190": 1.664, "F288": 1.667}, "bond_angles_degrees": [95.5, 101.8, 109.5, 111.3, 114.0, 121.8], "iao_charge": 1.79, "iao_charge_in_the_clean_stack": 1.73}, {"atom": "La245", "bonds_angstrom": {"O267": 2.297, "O128": 2.304, "F289": 2.325, "O207": 2.594, "O166": 2.622, "F288": 2.642, "O200": 2.682, "O237": 2.704}, "iao_charge": 1.25, "iao_charge_in_the_clean_stack": 1.3}, {"atom": "La216", "bonds_angstrom": {"O211": 2.232, "O284": 2.244, "O270": 2.418, "O193": 2.657, "F288": 2.664, "O190": 2.742, "O237": 2.859, "O244": 2.98, "O267": 3.073}, "iao_charge": 1.25, "iao_charge_in_the_clean_stack": 1.23}, {"atom": "Hf153", "bonds_angstrom": {"O161": 1.981, "O154": 2.076, "O186": 2.093, "O229": 2.138, "O198": 2.164, "O185": 2.198}, "iao_charge": 1.56, "iao_charge_in_the_clean_stack": 1.56}, {"atom": "O231", "bonds_angstrom": {"Si124": 1.597, "Hf189": 2.032}, "bond_angles_degrees": [123.5], "iao_charge": -0.89, "iao_charge_in_the_clean_stack": -0.89}, {"atom": "O186", "bonds_angstrom": {"Hf153": 2.093, "Hf268": 2.15, "Hf265": 2.188}, "bond_angles_degrees": [98.8, 99.7, 141.3], "iao_charge": -0.82, "iao_charge_in_the_clean_stack": -0.77}], "distances_across_the_defect_angstrom": {"Si206–La216": 3.39, "Si206–La245": 4.01, "La245–La216": 4.23}, "new_bonds_angstrom": {"O123–Hf265": 2.68, "O126–Hf127": 2.63, "Hf153–O198": 2.16, "O186–Hf265": 2.19, "Si206–F288": 1.67, "La216–F288": 2.66, "La245–F288": 2.64, "La245–F289": 2.32, "Hf268–F289": 2.11}, "broken_bonds_angstrom": {"Hf153–O231": 3.38, "O186–La245": 4.19}, "largest_move_of_a_host_atom_angstrom": {"within 5 Å": 1.27, "beyond": 0.68}, "included_correction_for_periodic_images_eV": -0.01, "near_atoms_angstrom": {"F288": [0.62, 0.57, -0.91], "La245": [-1.84, 0.19, -0.01], "Si206": [2.14, 0.06, -0.46], "O147": [2.0, -0.04, 1.1], "F289": [-1.14, -1.15, 1.75], "O267": [-1.33, 2.26, 0.84], "O207": [-1.66, -2.27, -0.81], "O232": [2.47, -1.3, -1.16], "O237": [-1.64, 2.3, -1.68], "O149": [0.03, 1.02, 3.15], "O190": [2.95, 1.33, -1.18], "O284": [1.15, 2.99, 1.27], "La216": [0.97, 3.21, -0.95], "Hf152": [1.77, -0.11, 3.11], "O194": [0.59, 0.07, -3.72], "O128": [-3.41, 0.11, 1.67], "O200": [-3.51, -0.83, -1.84], "O239": [0.5, -3.89, 1.16], "O277": [1.43, -2.3, 3.33], "Hf268": [-2.72, -1.09, 3.16], "O166": [-4.13, 1.31, -0.62], "O154": [3.78, -2.36, 1.5], "Hf189": [4.08, -2.39, -0.68], "O275": [-1.2, -1.35, 4.44], "O244": [0.85, 2.76, -3.9], "O211": [-0.58, 4.79, -0.7], "O186": [-3.17, -3.02, 2.34], "Si124": [-4.8, 0.03, -1.33], "O270": [2.9, 4.25, 0.07], "O231": [5.15, -0.71, -0.27], "O185": [-5.05, -3.26, 0.11], "O193": [2.21, 5.25, -2.12], "O229": [-4.61, -1.61, 3.85], "Hf153": [-5.26, -2.89, 2.27], "Hf265": [-2.98, -5.15, 2.78], "O198": [4.41, -3.42, 3.98], "O161": [-5.0, -4.85, 2.44]}}], "higher_forms_with_the_passivant": {"charge 0": {"r²SCAN": [{"eV_higher": 0.21, "net_spin_moment_mu_B": 0, "new_bonds_angstrom": {"Hf152–F289": 2.16, "Si206–F288": 1.67, "La216–F288": 2.61, "La245–F288": 2.68, "La245–F289": 2.31}}, {"eV_higher": 0.58, "net_spin_moment_mu_B": 0, "new_bonds_angstrom": {"Hf152–F289": 2.1, "O177–Hf189": 2.35, "Si206–O231": 1.75, "La216–F288": 2.3, "La245–F288": 2.36, "La245–F289": 2.32}, "broken_bonds_angstrom": {"Hf153–O231": 3.19}}, {"eV_higher": 0.63, "net_spin_moment_mu_B": 0, "new_bonds_angstrom": {"O147–La245": 2.51, "Hf152–F289": 2.35, "Si206–F288": 1.78, "Si206–F289": 1.71, "La216–F288": 2.51, "La245–F288": 2.66}}, {"eV_higher": 0.74, "net_spin_moment_mu_B": 0, "new_bonds_angstrom": {"Hf167–F289": 2.31, "Si206–F288": 1.66, "La216–F288": 2.71, "La245–F288": 2.66, "La245–F289": 2.32}, "broken_bonds_angstrom": {"O237–La245": 3.31}}, {"eV_higher": 0.84, "net_spin_moment_mu_B": 0, "new_bonds_angstrom": {"O147–La245": 2.69, "Hf152–F289": 2.51, "O177–Hf189": 2.53, "O198–Hf251": 2.45, "Si206–F289": 1.63, "La216–F288": 2.36, "La245–F288": 2.38}, "broken_bonds_angstrom": {"O198–Hf242": 2.88}}, {"eV_higher": 0.99, "net_spin_moment_mu_B": 0, "new_bonds_angstrom": {"O126–Hf127": 2.59, "O198–Hf251": 2.43, "Si206–F288": 1.69, "Si206–F289": 1.87, "La216–F288": 2.48, "La245–F288": 2.66, "La245–F289": 2.45}, "broken_bonds_angstrom": {"O198–Hf242": 2.96}}, {"eV_higher": 1.26, "net_spin_moment_mu_B": 0, "new_bonds_angstrom": {"O126–Hf127": 2.57, "Hf167–F289": 2.28, "O198–Hf251": 2.35, "Si206–F288": 1.66, "La216–F288": 2.7, "Hf242–F289": 2.14, "La245–F288": 2.67}, "broken_bonds_angstrom": {"O198–Hf242": 3.27}}, {"eV_higher": 1.63, "net_spin_moment_mu_B": 0, "new_bonds_angstrom": {"O126–Hf127": 2.57, "Hf152–F288": 2.58, "O177–Hf189": 2.47, "O198–Hf251": 2.4, "Si206–F288": 1.69, "La216–F289": 2.34, "La245–F288": 2.71, "La245–F289": 2.41}, "broken_bonds_angstrom": {"O198–Hf242": 2.98}}]}}, "run_times": ["r²SCAN relaxation in our DFT code, 25 runs (286 to 288 atoms): 182 to 4,340 s each on 16 vCPUs (AMD EPYC, AMD EPYC 9755, Intel Xeon).", "search of the defect's forms with the learned potential PET-MAD, 6 runs (286 to 288 atoms): 229 to 446 s each on 16 vCPUs (AMD EPYC, Intel Xeon).", "r²SCAN single point with a search for lower states in our DFT code, 7 runs (286 to 288 atoms): 214 to 572 s each on 32 vCPUs (AMD EPYC, AMD EPYC 9755, Intel Xeon).", "r²SCAN rough single points on the proposed forms in our DFT code, 19 runs (286 to 288 atoms): 80 to 554 s each on 16 vCPUs (AMD EPYC, Intel Xeon, Intel Xeon 6975P-C).", "r²SCAN relaxation in our DFT code, 17 runs (286 to 288 atoms): 16 to 53 s each on one H100.", "relaxations with a learned potential, and not DFT, 10 runs (286 to 288 atoms): 8 to 19 s each on one shared H100.", "r²SCAN single point with a search for lower states in our DFT code, 2 runs (286 atoms): 20 to 48 s each on one H100.", "HSE06 relaxation in our DFT code, 2 runs (287 to 288 atoms): 473 to 489 s each on 32 vCPUs (AMD EPYC).", "HSE06 single point with a search for lower states in our DFT code (287 atoms): 79 s on one H200.", "HSE06 relaxation in our DFT code, 4 runs (286 to 288 atoms): 27 to 170 s each on one H100.", "HSE06 single point with a search for lower states in our DFT code, 5 runs (286 to 288 atoms): 73 to 80 s each on one H100.", "HISS single point with a search for lower states in our DFT code, 4 runs (286 to 288 atoms): 94 to 98 s each on one H100.", "HISS single point with a search for lower states in our DFT code (287 atoms): 97 s on one H200.", "TASK single point with a search for lower states in our DFT code, 3 runs (286 atoms): 21 to 46 s each on one H100.", "TASK single point with a search for lower states in our DFT code (287 atoms): 197 s on 32 vCPUs (AMD EPYC)."]}